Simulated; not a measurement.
{"formula": "Ba6Mg15In8", "space_group": "Fm-3m", "property": "Bader charges", "method": {"name": "r²SCAN, with Bader's analysis of the density", "program": "our DFT code", "known_error": "In our tests on over 100 crystals, our DFT code's and VASP's mean charges of an element differed by 0.01 e in the median, and by about 0.3 e at most, in perchlorates, where our DFT code's match a calculation with all the electrons."}, "notes": ["Sites are numbered by element in the order of the structure's list, and are given only where an element's atoms differ by 0.05 e or more.", "A Bader charge is not an oxidation state: in a salt it's usually smaller, and in an alloy it also counts how the atoms share the space.", "Our own script averages the atoms' charges, and gives any maximum of the density on a bond between two like atoms of a non-metal or metalloid to those atoms.", "Electrons between the atoms, as in an electride, count as an atom's unless the density has a maximum there."], "values": {"mean_charges_e": {"Ba": 1.06, "Mg": 0.71, "In": -2.07}, "charges_of_unlike_sites_e": {"Mg1": 1.12, "Mg2": 0.81, "Mg3": 0.58}, "mean_basin_volumes_Å3": {"Ba": 34.6, "Mg": 19.8, "In": 47.9}, "electrons_outside_the_atoms_per_formula_unit": 0.43}, "structure": {"cell": {"a": 15.281}, "sites": [["Ba", "24e", 0.2655, 0, 0], ["Mg", "4a", 0, 0, 0], ["Mg", "24d", 0, 0.25, 0.25], ["Mg", "32f", 0.3246, 0.3246, 0.3246], ["In", "32f", 0.1321, 0.1321, 0.1321]], "relaxed_in": "r²SCAN", "starting_structure": "a calculated one from the Alexandria database"}, "ground_state": {"method": "r²SCAN", "program": "our DFT code", "energy_above_hull_meV_per_atom": 94, "magnetic_order": "none"}, "notes_on_the_results": {"notes": ["The density has maxima away from the nuclei, whose 0.43 electrons per formula unit belong to no atom."]}, "run_times": {"this_property": ["Our DFT code, r²SCAN single point with Bader charges (29 atoms, 5×5×5 k-mesh): 42 s on 16 vCPUs (Intel Xeon)."]}}